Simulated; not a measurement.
{"formula": "Zr8Co2C", "space_group": "C2/m", "property": "optical response and colour of a metal", "method": {"name": "r²SCAN", "program": "dft", "known_error": "In our tests on 21 metals, its reflectance near 633 nm missed the measured one by 4 percentage points in the median, but by 19 to 28 in copper, TiN and AuAl₂, and in an earlier test by 38 in VN."}, "notes": ["The spectrum is that of independent particles, without local fields or spin–orbit coupling. The free electrons' damping isn't calculated, but taken as 0.1 eV. The transitions between bands are smeared by 0.1 eV, and their lifetimes, which would smooth peaks and dips, are left out.", "A reflectance is a flat surface's at normal incidence, and the colour is that of its mirror reflection in daylight. They and ε are means over polarisations. The film is free-standing and has that mean ε, and the sunlight is AM1.5G. The sphere is far smaller than the wavelength, and a value for a range is a mean over photon energy.", "The lowest plasmon is taken as the first energy at which ε₁ rises through zero with an ε₂ under 2, or under 5 if that zero is sharp. The strongest peak of energy loss can lie far higher. Over 8 eV ε₁ often grazes zero, so the plasmon can be many eV wide, and another zero could have counted. Its energy hasn't been tested against measurement.", "The remaining notes are on the crystal's structure and ground state.", "r²SCAN puts the magnetic metals Cr, Fe and Co too low in energy beside many of their compounds, so one that has been made can seem unstable, most of all where that element is among its competing phases."], "values": {"unscreened_plasma_energy_of_free_electrons_eV": 2.74, "least_unscreened_plasma_energy_over_polarisations_eV": 1.79, "polarisation_of_plasmon_and_onset": "in the direction in which the crystal conducts best", "lowest_plasmon_eV": 16.72, "interband_onset_eV": null, "reflectance_percent": {"450 nm": 51, "550 nm": 53, "633 nm": 55, "650 nm": 56}, "permittivity_at_633_nm": {"ε1": -0.93, "ε2": 21}, "interband_ε2": {"0.5 eV": 88, "0.75 eV": 59, "1 eV": 40, "1.25 eV": 32, "1.5 eV": 28, "2 eV": 21, "3 eV": 15, "5 eV": 9.0}, "plasmonic_quality_−ε1/ε2_at_633_nm": 0.04, "colour_CIELAB": {"L*": 78, "a*": 0, "b*": 2, "C*": 2}, "sunlight_absorbed_by_an_opaque_piece_percent": 41, "daylight_through_a_10_nm_film_percent": 22, "width_of_hyperbolic_range_eV": 0.0, "absorption_of_a_small_sphere_in_water_um2_per_um3": {"400 to 700 nm": 14, "700 to 1350 nm": 4.8}, "mean_interband_ε2_from_800_to_2500_nm": 45}, "structure": {"cell": {"a": 16.114, "b": 3.314, "c": 7.923, "beta": 95.34}, "sites": [["Zr", "4i", 0.0926, 0, 0.542], ["Zr", "4i", 0.1479, 0, 0.9854], ["Zr", "4i", 0.2874, 0, 0.6647], ["Zr", "4i", 0.4852, 0, 0.8028], ["Co", "4i", 0.3243, 0, 0.2563], ["C", "2a", 0, 0, 0]], "relaxed_in": "r²SCAN", "starting_structure": "a calculated one from the Alexandria database"}, "ground_state": {"method": "r²SCAN", "program": "dft", "energy_above_hull_meV_per_atom": 50, "magnetic_order": "none"}, "notes_on_the_results": {"notes": ["The free electrons' plasma energy is 2.74 eV (3.7 along b, 2.3 along c and 1.8 perpendicular to the bc plane). The plasmon is given for light polarised in the direction in which the crystal conducts best. With the transitions between bands, the lowest plasmon lies at 16.72 eV, where that polarisation's ε₁ rises through zero and ε₂, with the free electrons' part, is 0.57.", "For light polarised in the direction in which the crystal conducts best, the ε₂ of the transitions between bands is already over 1 at 0.3 eV, the lowest energy that is looked at, so no onset is given. A clear window, in which it stays under 1 just above the plasmon, is looked for only where the plasmon lies under 5 eV.", "At 633 nm, by axis, ε is −2.3 + 23i along b, −1.7 + 18i along a and 1.2 + 23i perpendicular to the ab plane. Depending on the polarisation, the reflectance runs from 53 to 58%, a contrast of 5 points.", "The absorption of a small sphere of it in water has no strong, clear peak between 0.5 and 5 eV, but rises to 60 μm² per μm³ by 5 eV. The sphere's plasmon needs ε₁ near −3.5 and a small ε₂.", "From 1.56 eV to 3.30 eV, ε₁ is negative for one polarisation and positive for another, and that is the widest of several such stretches. But to count as hyperbolic it has to be larger in size than ε₂ in both, and no such range is 0.05 eV wide. Within that stretch it comes nearest at 1.76 eV, where ε is −5.3 + 22i nearly perpendicular to the bc plane and 2.4 + 23i at 8° from c."]}, "run_times": {"this_property": ["r²SCAN single point with independent-particle optics (11 atoms, 320 k-points, 160-point k-mesh for the optics, 181 bands, k·p interpolation between the k-points): 45 s on 16 vCPUs (AMD EPYC)."]}}